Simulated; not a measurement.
{"formula": "MgO", "space_group": "Fm-3m", "property": "a dopant's or impurity's charge states, levels and formation energy", "of": {"defect": "interstitial Cu"}, "series": ["Guests between the atoms in MgO (Fm-3m)", "Cu between the atoms in different crystals"], "results": {"r²SCAN": {"method": {"name": "r²SCAN supercell at one k-point, searched from several starting structures in PBEsol, corrected for its size, and set against HSE06's band edges, with the energies of the states that are stable or nearly so from a larger supercell of 160 atoms", "program": "VASP 6.6.1 for the supercells and the alignment of the band edges, and our DFT code for the host's permittivities, gap in HSE06 and competing phases, with our own scripts for the search, the relaxations and the size correction", "known_error": "As it's run here, against 10 measured levels of interstitials (all in Si or Ge), this method was 0.08 eV off on average, or 7% of the gap (18% at worst), where guessing mid-gap is 27% off. Any that it didn't find in the gap (2) count as at its edge. That passed our mark. The tests of the method as it's run here weren't blind: the calculation, and our rules for which values count, were refined after results on those cases had been seen, though nothing was fitted to them. Formation energies were checked only for 8 interstitial 3d metals in Si, and were 0.43 eV (16%) from measured ones on average, and mostly too low.", "formation_energies": "They are VASP's, all lowered by 0.03 eV, which is our DFT code's difference from it on single points at a charge of +1, each with its own elements. That is because VASP's PAW files here are lighter."}, "values": {"host_band_gap_in_HSE06_eV": 6.54, "stable_charges": [2, 1, 0], "further_charges_may_be_stable": true, "transition_levels": [{"charges": "+2/+1", "above_valence_band_eV": 1.18, "below_conduction_band_eV": 5.36}, {"charges": "+1/0", "above_valence_band_eV": null, "below_conduction_band_eV": null}], "formation_energy_with_fermi_level_at_valence_band_top_eV": {"+3": 2.7, "+2": 2.45, "+1": 3.63, "0": null}, "formation_energy_with_fermi_level_in_mid_gap_eV": 6.9, "growth_for_these_energies": {"favours_the_defect": "most", "chemical_potentials_from_elements_at_0_K_eV": {"Cu": 0.0}, "in_equilibrium_with": ["elemental Cu"]}, "unpaired_electrons": {"+2": 1, "+1": 0, "0": 1}, "capture_of_a_carrier": {"charge_before": 2, "captures": "electron", "zero_phonon_line_eV": 5.36, "relaxation_energy_eV": 1.16, "mean_phonon_energy_meV": 80, "huang_rhys_factor": null, "classical_barrier_to_nonradiative_capture_eV": 3.78, "emission_peak_if_radiative_eV": 4.19, "emission_width_at_300_K_eV": 0.75}}, "bader_charges": {"method": "Bader's partition of r²SCAN's density in our DFT code, on VASP's structures and spins, in units of e. They are usually much smaller than formal charges.", "by_the_cell's_charge": {"+2": {"guest": 0.78, "nearest_neighbours": [{"element": "Mg", "count": 2, "mean_charge": 1.71, "in_the_perfect_crystal": 1.74}, {"element": "O", "count": 4, "mean_charge": -1.53, "in_the_perfect_crystal": -1.74}]}, "+1": {"guest": 0.36, "nearest_neighbours": [{"element": "Mg", "count": 4, "mean_charge": 1.72, "in_the_perfect_crystal": 1.74}, {"element": "O", "count": 4, "mean_charge": -1.61, "in_the_perfect_crystal": -1.74}]}}}, "second_code": {"method": "Our DFT code repeated the stable states in r²SCAN as single points on VASP's structures and spins, with its own PAW files and its own energies of the elements. It then searched each for a lower electronic state, with the spin free and the atoms held. The structures, the band edges, any change in a larger supercell and any hydrogen-like estimate are taken from the first calculation, so those aren't checked. For a localised carrier only the closed shell at its structure was repeated, since its energy is taken from that.", "levels_above_valence_band": {"(+2/+1)": {"VASP_eV": 1.18, "dft_eV": 1.27, "difference_as_percent_of_the_gap": 1.3}}, "formation_energy_from_the_elements_in_mid_gap": {"VASP_eV": 6.92, "dft_eV": 6.9, "difference_as_percent": -0.4}, "search_by_charge": {"+2": "It found no state more than 0.05 eV lower.", "+1": "It found no state more than 0.05 eV lower."}}, "g0w0": {"method": "Our DFT code ran G₀W₀ from r²SCAN, without spin–orbit coupling, on the host's own cell, with a k-mesh of 5×5×5, and on the defect's closed shells, with the supercell's 78 sites and one k-point. A closed shell's quasiparticle gives the level with the atoms held, and our own code corrects that for the cell's size, taking its charge as a point. VASP's energy of the relaxation that follows is added where an electron leaves, and subtracted where one arrives. A level that takes several electrons at once is the mean of its steps. These levels weren't converged in the cell's size or checked against measurements, and a d or f level can depend strongly on the functional from which G₀W₀ starts.", "host's_gap_eV": 8.15, "levels": {"(+2/+1)": {"r²SCAN's_level_as_percent_of_HSE06's_gap": 18, "G₀W₀'s_level_above_its_valence_band_eV": 1.49, "as_percent_of_its_gap": 18, "steps": [{"from_charge": 1, "to_charge": 2, "G₀W₀'s_level_with_the_atoms_held_eV": 0.52, "r²SCAN's_relaxation_energy_eV": 0.91, "change_in_a_larger_supercell_eV": 0.07}]}}}}, "HSE06": {"method": {"name": "HSE06 supercell at one k-point, with the atoms relaxed from where r²SCAN left them after a search in PBEsol, and corrected for its size, with r²SCAN's changes of energy in a larger supercell of 160 atoms", "program": "Our DFT code, after the semilocal runs in VASP 6.6.1, with our own scripts for the search, the relaxations and the size correction", "known_error": "As it's run here, against 9 measured levels of interstitials (all in Si or Ge), this method was 0.13 eV off on average, or 12% of the gap (28% at worst), where guessing mid-gap is 26% off. Any that it didn't find in the gap (2) count as at its edge. That missed our pass mark, since it lacked over a fifth of the levels. It gave no value for 1 more. The tests of the method as it's run here weren't blind: the calculation, and our rules for which values count, were refined after results on those cases had been seen, though nothing was fitted to them."}, "values": {"host_band_gap_eV": 6.54, "stable_charges": [2, 1, 0], "further_charges_may_be_stable": true, "transition_levels": [{"charges": "+2/+1", "above_valence_band_eV": 0.99, "below_conduction_band_eV": 5.55}, {"charges": "+1/0", "above_valence_band_eV": 6.39, "below_conduction_band_eV": 0.15}], "capture_of_a_carrier": {"charge_before": 2, "captures": "electron", "zero_phonon_line_eV": 5.55, "relaxation_energy_eV": 1.31, "mean_phonon_energy_meV": 78, "huang_rhys_factor": 16.8, "classical_barrier_to_nonradiative_capture_eV": 3.42, "emission_peak_if_radiative_eV": 4.23, "emission_width_at_300_K_eV": 0.79}}}, "DD-RSH-CAM": {"method": {"name": "DD-RSH-CAM supercell at one k-point, with the atoms relaxed from where r²SCAN left them after a search in PBEsol, and corrected for its size, with r²SCAN's changes of energy in a larger supercell of 160 atoms", "program": "Our DFT code, after the semilocal runs in VASP 6.6.1, with our own scripts for the search, the relaxations and the size correction", "known_error": "As it's run here, against 9 measured levels of interstitials (all in Si or Ge), this method was 0.23 eV off on average, or 20% of the gap (54% at worst), and mostly too high, where guessing mid-gap is 26% off. Any that it didn't find in the gap (2) count as at its edge. That missed our pass mark, since it lacked over a fifth of the levels. It gave no value for 1 more. The tests of the method as it's run here weren't blind: the calculation, and our rules for which values count, were refined after results on those cases had been seen, though nothing was fitted to them."}, "values": {"host_band_gap_eV": 8.53, "stable_charges": [2, 1, 0, -1], "further_charges_may_be_stable": true, "transition_levels": [{"charges": "+2/+1", "above_valence_band_eV": 3.05, "below_conduction_band_eV": 5.47}, {"charges": "+1/0", "above_valence_band_eV": 7.96, "below_conduction_band_eV": 0.57}, {"charges": "0/-1", "above_valence_band_eV": 8.33, "below_conduction_band_eV": 0.2}], "capture_of_a_carrier": {"charge_before": 2, "captures": "electron", "zero_phonon_line_eV": 5.47, "relaxation_energy_eV": 1.6, "mean_phonon_energy_meV": 77, "huang_rhys_factor": 20.8, "classical_barrier_to_nonradiative_capture_eV": 2.34, "emission_peak_if_radiative_eV": 3.87, "emission_width_at_300_K_eV": 0.87}}}}, "agreement": "The functionals r²SCAN, HSE06 and DD-RSH-CAM agree that this defect can turn positive (a donor level), but not on whether it can also turn negative (an acceptor level): in r²SCAN and HSE06 it is stable at a charge of +2, +1 and 0; in DD-RSH-CAM at +2, +1, 0 and −1. A level counts here however deep it is, and needn't dope the crystal. Further charges may be stable in each. Of the levels that can be compared, (+2/+1) differs most: r²SCAN, HSE06 and DD-RSH-CAM put it 18%, 15% and 36% of the way up their gaps, and differ by 21% of the gap. Levels that aren't settled in r²SCAN are left out of this comparison, and may differ more. These results aren't independent: the hybrids start from r²SCAN's structures and spins, or from each other's, and try no other charge, and r²SCAN takes HSE06's band edges.", "formation_energy_from_the_elements_in_mid_gap": {"about": "The guest comes from its element at 0 K, and any atom that it replaces returns to its own, so no compound limits their chemical potentials. The Fermi level is in the middle of HSE06's gap, and each method has its own lowest charge there. The elements have r²SCAN's structures and magnetic orders in each method, but for weak moments and moves worth under 0.05 eV, and any change that r²SCAN found in a larger supercell is added in each. Unless it's noted otherwise, the r²SCAN and rev-vdW-DF2 values are VASP's, shifted by our DFT code's difference from it on single points in r²SCAN. The HSE06 value comes from the same code and supercells as its levels, with no dispersion forces. The rev-vdW-DF2 value comes from single points in VASP on r²SCAN's structures and spins, at each charge within 0.5 eV of the lowest in r²SCAN. HSE06's and rev-vdW-DF2's formation energies haven't been checked against measurements.", "r²SCAN": {"program": "VASP, shifted towards our DFT code", "charge": 1, "energy_eV": 6.9}, "HSE06": {"program": "our DFT code", "charge": 1, "energy_eV": 6.64, "by_charge_with_fermi_level_at_valence_band_top_eV": {"+2": 2.38, "+1": 3.37, "0": 9.76}}, "rev-vdW-DF2": {"program": "VASP, shifted towards our DFT code", "charge": 1, "energy_eV": 6.95}, "agreement": {"on_the_sign": "they agree", "spread_eV": 0.31, "spread_as_percent_of_the_mean_size": 5}}, "explaining_quantities": {"about": "These are for the first supercell, and the charges that came out stable, except those whose energy is only an estimate. Each functional relaxes from the last one's structure, and stops once it's predicted to gain under 8 meV more (16 in r²SCAN, after its first step), so distances may be a few hundredths of an Å off its own minimum, or still the last one's. One k-point can split bonds that should be equal, by as much as 6% for a soft centre in a narrow gap, and so a splitting of that size doesn't show a real distortion. A guest's move off its site may be false too. Orbitals are Kohn–Sham ones at the supercell's one k-point, which misses the band edges, and count from that functional's own valence-band top with no correction for the cell's charge, so they aren't transition levels. The nearest atoms needn't all be bonded.", "host_band_edges_on_r²SCAN's_structure_with_the_mean_potentials_aligned": {"r²SCAN": {"valence_band_top_eV": 0.0, "conduction_band_bottom_eV": 5.66}, "HSE06": {"valence_band_top_eV": -0.84, "conduction_band_bottom_eV": 5.7}}, "host_static_permittivity_in_r²SCAN_principal_values": [9.8, 9.8, 9.8], "r²SCAN": {"moments_and_shares": "within VASP's atomic spheres", "by_charge": {"+2": {"nearest_atoms_Å": {"O": [1.8, 1.8, 2.0, 2.02], "Mg": [2.17, 2.18]}, "largest_move_of_a_host_atom_Å": 0.56, "the_cell's_moment_μB": 1, "moment_on_the_guest_μB": 0.48, "highest_filled_orbital": {"eV": -0.15, "percent_on_the_guest": 33}, "lowest_empty_orbital": {"eV": 0.68, "percent_on_the_guest": 55}}, "+1": {"no_atom_moved_in_this_functional": true, "nearest_atoms_Å": {"O": [1.94, 1.94, 1.95, 1.96], "Mg": [2.18, 2.18, 2.19, 2.19]}, "largest_move_of_a_host_atom_Å": 0.38, "the_cell's_moment_μB": 0, "highest_filled_orbital": {"eV": 1.1, "percent_on_the_guest": 69}, "lowest_empty_orbital": {"eV": 5.79, "percent_on_the_guest": 12}}, "0": {"is_settled": false, "nearest_atoms_Å": {"O": [2.06, 2.06, 2.06, 2.07], "Mg": [2.18, 2.18, 2.18, 2.18]}, "largest_move_of_a_host_atom_Å": 0.37, "percent_of_the_trapped_carrier_on_the_guest": 25}}}, "HSE06": {"moments_and_shares": "Hirshfeld's and Voronoi's, in our DFT code", "by_charge": {"+2": {"nearest_atoms_Å": {"O": [1.79, 1.79, 1.98, 2.0], "Mg": [2.19, 2.2]}, "largest_move_of_a_host_atom_Å": 0.58, "the_cell's_moment_μB": 1, "moment_on_the_guest_μB": 0.6, "highest_filled_orbital": {"eV": -0.29, "percent_on_the_guest": 2}, "lowest_empty_orbital": {"eV": 2.25, "percent_on_the_guest": 56}}, "+1": {"nearest_atoms_Å": {"O": [1.94, 1.94, 1.95, 1.95], "Mg": [2.18, 2.18, 2.19, 2.19]}, "largest_move_of_a_host_atom_Å": 0.37, "the_cell's_moment_μB": 0, "highest_filled_orbital": {"eV": 0.74, "percent_on_the_guest": 50}, "lowest_empty_orbital": {"eV": 6.83, "percent_on_the_guest": 6}}, "0": {"nearest_atoms_Å": {"O": [2.0, 2.0, 2.01, 2.01], "Mg": [2.19, 2.19, 2.19, 2.19]}, "largest_move_of_a_host_atom_Å": 0.38, "the_cell's_moment_μB": 1, "moment_on_the_guest_μB": 0.1, "highest_filled_orbital": {"eV": 6.25, "percent_on_the_guest": 11}, "lowest_empty_orbital": {"eV": 6.89, "percent_on_the_guest": 6}}}}, "DD-RSH-CAM": {"moments_and_shares": "Hirshfeld's and Voronoi's, in our DFT code", "by_charge": {"+2": {"nearest_atoms_Å": {"O": [1.79, 1.79, 1.97, 1.98], "Mg": [2.21, 2.22]}, "largest_move_of_a_host_atom_Å": 0.6, "the_cell's_moment_μB": 1, "moment_on_the_guest_μB": 0.83, "highest_filled_orbital": {"eV": -0.32, "percent_on_the_guest": 0}, "lowest_empty_orbital": {"eV": 6.59, "percent_on_the_guest": 61}}, "+1": {"nearest_atoms_Å": {"O": [1.94, 1.95, 1.95, 1.95], "Mg": [2.18, 2.19, 2.19, 2.19]}, "largest_move_of_a_host_atom_Å": 0.38, "the_cell's_moment_μB": 0, "highest_filled_orbital": {"eV": 0.41, "percent_on_the_guest": 36}, "lowest_empty_orbital": {"eV": 8.92, "percent_on_the_guest": 5}}, "0": {"nearest_atoms_Å": {"O": [2.01, 2.01, 2.01, 2.02], "Mg": [2.2, 2.2, 2.2, 2.2]}, "largest_move_of_a_host_atom_Å": 0.38, "the_cell's_moment_μB": 1, "moment_on_the_guest_μB": 0.1, "highest_filled_orbital": {"eV": 7.2, "percent_on_the_guest": 11}, "lowest_empty_orbital": {"eV": 8.97, "percent_on_the_guest": 5}}, "-1": {"nearest_atoms_Å": {"O": [2.14, 2.13, 2.14, 2.14], "Mg": [2.19, 2.19, 2.19, 2.19]}, "largest_move_of_a_host_atom_Å": 0.38, "the_cell's_moment_μB": 0, "highest_filled_orbital": {"eV": 6.99, "percent_on_the_guest": 17}, "lowest_empty_orbital": {"eV": 9.84, "percent_on_the_guest": 6}}}}}, "structure": {"host": {"relaxed_in": "r²SCAN", "relaxed_by": "our DFT code", "cell": {"a": 4.204}, "sites": [["Mg", "4a", 0, 0, 0], ["O", "4b", 0.5, 0.5, 0.5]], "starting_structure": "a measured one from the Crystallography Open Database"}, "defect_in_r²SCAN": {"supercell_vectors_Å": [[-6.306, 4.204, 6.306], [-6.306, -6.306, 4.204], [6.306, 4.204, 6.306]], "the_16_nearest_atoms_from_the_guest_by_charge_Å": {"+2": [["O", 1.21, 1.17, 0.62], ["O", -1.19, -1.19, 0.63], ["O", -1.04, 1.03, -1.36], ["O", 1.06, -1.06, -1.35], ["Mg", -1.42, 1.4, 0.86], ["Mg", 1.43, -1.42, 0.84], ["Mg", 1.23, 1.19, -1.61], ["Mg", -1.2, -1.22, -1.61], ["O", 1.06, -1.06, 2.73], ["O", -1.06, 1.05, 2.74], ["Mg", 1.07, 1.06, 2.76], ["Mg", -1.06, -1.07, 2.76], ["Mg", 1.08, 3.21, 0.64], ["Mg", -1.07, -3.23, 0.65], ["Mg", -3.23, -1.08, 0.65], ["Mg", 3.24, 1.06, 0.64]], "+1": [["O", -1.13, 1.13, 1.1], ["O", 1.14, -1.13, 1.1], ["O", -1.12, -1.13, -1.14], ["O", 1.13, 1.11, -1.14], ["Mg", -1.27, -1.27, 1.24], ["Mg", 1.29, 1.26, 1.24], ["Mg", -1.26, 1.26, -1.28], ["Mg", 1.27, -1.25, -1.27], ["Mg", -1.05, 1.06, 3.14], ["Mg", 1.06, -1.05, 3.15], ["Mg", -3.17, 1.06, 1.03], ["Mg", -1.05, 3.18, 1.03], ["Mg", 1.06, -3.17, 1.04], ["Mg", -3.17, -1.06, -1.07], ["Mg", 1.06, 3.17, -1.08], ["O", -1.06, -1.06, 3.17]], "0, not settled": [["O", -1.19, 1.2, 1.17], ["O", 1.2, -1.19, 1.18], ["O", -1.19, -1.19, -1.2], ["O", 1.2, 1.18, -1.2], ["Mg", -1.26, -1.26, 1.25], ["Mg", 1.27, 1.26, 1.24], ["Mg", 1.27, -1.25, -1.26], ["Mg", -1.26, 1.26, -1.26], ["Mg", -1.05, 1.07, 3.15], ["Mg", 1.06, -1.05, 3.16], ["Mg", 1.06, -3.17, 1.05], ["Mg", -3.17, 1.06, 1.05], ["Mg", -3.17, -1.06, -1.07], ["Mg", -1.05, -3.17, -1.06], ["Mg", -1.06, 3.18, 1.04], ["Mg", 1.06, 3.17, -1.07]]}}}, "notes": {"on all the methods": ["Charges from +3 to −1 were calculated, in a supercell of 78 atoms whose images lie 9.9 Å apart. There, at one mean-value k-point, away from Γ, VASP relaxed 44 defect structures with PBEsol, and then, with r²SCAN, the best at each charge that the defect held. A relaxation stops, often at its first step in the second functional, once it is predicted to gain under 4 meV more in the first or 8 meV in the second (16 after its first step), and that gain is counted. One that runs out of steps may have up to 50 meV left. The size correction (after Kumagai and Oba) uses a static permittivity of 9.8. Of the structures in PBEsol, 28 began from random places, at charges of +3, +2 and +1. Where PBEsol left other forms near the best there, the lowest few were relaxed in r²SCAN too. Last, three in PBEsol began from the best structure of a nearby charge. That stage, with its finds carried to nearby charges, lowered the first supercell's own state by 0.09 eV at +2.", "Only its likeliest places and some random ones were calculated, so a lower one may have been missed.", "A guest that takes a host atom's site, and leaves that atom between the others, can count as this defect too, but the search often misses such forms. The values aren't compared with those of the two as separate defects, which may cost less.", "Only the nearest neighbours are listed, so longer bonds may be left out.", "Every value leaves out spin–orbit coupling, which in r²SCAN hardly changes the host's gap.", "The host was relaxed with its symmetry kept. On a coarser k-mesh that both codes took, VASP's gap with the supercell's PAW files differs from our DFT code's in HSE06 by −0.033 eV (−0.5%), and in DD-RSH-CAM by −0.105 eV (−1.2%). The conduction-band bottom is set by our DFT code's gap, so depths below it from VASP's cells would change by as much against VASP's own.", "DD-RSH-CAM's share of exact exchange comes from the electronic permittivity in r²SCAN, and wasn't made self-consistent. Fitted to the screening in the random-phase approximation on r²SCAN's bands, its inverse range is 1.47 Å⁻¹.", "The search can still miss a lower structure. In 91 settled defects of a random sample, twelve further random starting structures at each charge that they held lowered the least energy at some Fermi level by over 0.1 eV in 11, in r²SCAN's first supercell. The median of those falls was 0.4 eV (17% of the gap), and the largest 1.9 eV. Counting unstable charges too, 27 of 424 states fell by over 0.1 eV. This record's values include no such further random structures.", "At a charge of +2, the stage with random starts replaced the search's earlier state, for a gain of under 0.5 eV. That earlier state didn't go on to any larger supercell or hybrid, where it could be the lower. ", "To scale any error here, 0.1 eV is 1.5% of this crystal's gap in HSE06. The tests and other runs of ours that the methods' notes cite mostly used earlier builds of the programs."], "on r²SCAN": ["Aligned by the mean electrostatic potential, HSE06's valence-band top lies 0.84 eV below r²SCAN's, and its conduction-band bottom 0.04 eV above r²SCAN's, whose gap is 5.66 eV with the supercell's settings. Unless it is said below, a deep level stays put while those edges move, so its depth changes by that edge's shift.", "With r²SCAN, VASP also relaxed the states that are stable or nearly so in a larger supercell, of 160 atoms whose images lie 12.6 Å apart, and corrected them likewise. That changed their energies by −0.14 eV at +2, −0.07 eV at +1 and −0.07 eV at 0 with the electron trapped. One more state was run in that cell, but at a charge of +3, a carrier that was held in the first cell didn't stay localised there by our test, which can be too strict, so its energy is less sure. The results include those changes, while the structures and the relaxation that follows a capture are the first cell's. Any other charge takes the change of the nearest one that was repeated without a trapped carrier. Counting from the valence-band top, the first cell alone gave (+2/+1) at 1.11 eV; (+1/0) at 5.48 eV. Not all of that is settled.", "It isn't known whether the defect can turn negative.", "At a charge of +1, it has 4 O at 1.95 Å and 4 Mg at 2.19 Å. At a charge of +2, with one unpaired electron and 52% of the atoms' spin on one Cu, it has 4 O at 1.80 to 2.02 Å and 2 Mg at 2.18 Å. At a charge of 0 the defect has the localised electron. 25% of its orbital is on one Cu, with 38% in all on four O nearby. The Cu's 4 bonds to O, of 1.95 Å, lengthen by 0.11 Å.", "At a charge of +2 the defect can capture an electron from the conduction-band bottom, which frees 5.36 eV. The atoms then move, by 3.8 amu^½ Å in mass-weighted distance, and give 1.16 eV to phonons, so the emission peaks at 4.19 eV. Of that relaxation, 0.52 eV is the correction for the cell's size, mostly for the ions' polarisation beyond it. The motion and its forces are only those within the cell. By the forces that set off that motion, the phonons' mean energy is 80 meV. That makes the band 0.72 eV wide at half its height in the cold, and 0.75 eV at 300 K. The two states' parabolas cross 3.8 eV up, which is the classical barrier to capture without light. Any error in HSE06's gap passes into these energies. Stiff modes rule the phonons' mean energy, and far softer ones the atoms' motion, so that Huang–Rhys factor can't be trusted. This isn't the light of a transition within Cu's own d or f shells, which wasn't calculated. In our tests of an earlier version of this method in GaN, emission peaks were 0.15 to 0.9 eV too low, or 4 to 26% of its gap.", "Where Cu has a partly filled d or f shell, its levels are less sure, since r²SCAN misplaces such a shell.", "At a charge of 0 the electron settles deeply on Cu, whose empty levels r²SCAN may put far too low, so that charge's energy and levels aren't settled.", "These numbers aren't settled, and are only for information. With the Fermi level at the valence-band top, the formation energy came out at 9.11 eV at a charge of 0. A localised carrier's energy is from an orbital of the distorted cell without it, and moves with its band edge from r²SCAN to HSE06. Counted from the valence-band top, the runs put the level (+1/0) at 5.48 eV.", "With the Fermi level at the valence-band top, the formation energy is 16.72 eV at a charge of −1. By these runs that charge is never stable, and in a larger cell the defect may not keep it.", "The size correction reaches 2.6 eV in the first supercell, so the energy at a charge of +3 is less sure. HSE06 often makes so wide a gap too narrow, by a few tenths of an eV or, in the widest, by over 2 eV, so levels may lie further from one edge or both than is given, and one just inside the true gap may be missed. The edges' error also passes into the formation energies of charged states, and of those with a shallow or localised carrier.", "The chemical potentials rest on energies at 0 K in r²SCAN, by our DFT code, of the elements, the host and any competing phases, each relaxed within its symmetry and searched for lower magnetic states in small cells. Those phases were picked from lists of known and predicted crystals by earlier calculations and learned potentials' estimates, so one may have been missed. Unmeasured cells that seem to be only the host with a little of the guest weren't counted."], "on HSE06": ["Our DFT code then relaxed the perfect cell and six of the defect's structures in HSE06, on the same lattice. The perfect cell's atoms hardly moved. The valence-band top is the perfect cell's highest level, moved by HSE06's step from its k-point to the true top, and the gap of 6.5 eV is HSE06's by our DFT code.", "At each structure's end our DFT code searched for a lower electronic state, with the net spin free. The atoms were held in that search, so it can miss a state that is lower only once they have moved. For the states that count it found none more than 0.03 eV lower.", "With r²SCAN, VASP also relaxed the states that are stable or nearly so in a larger supercell, of 160 atoms whose images lie 12.6 Å apart, and corrected them likewise. That changed their energies by −0.14 eV at +2, −0.07 eV at +1 and −0.07 eV at 0. One more state was run in that cell, but at a charge of +3, a carrier that was held in the first cell didn't stay localised there by our test, which can be too strict, so its energy is less sure. HSE06 wasn't run in that cell, and its energies at those charges are given the same changes. Any other charge takes the change of the nearest one that was repeated without a trapped carrier. Where its own electron is spread and not trapped, that state takes the change of the one without it.", "As the Fermi level rises through the gap, the defect's charge goes from +2 to +1, then 0. (+2/+1) lies 0.99 eV above the valence-band top and 5.55 eV below the conduction-band bottom. (+1/0) lies 6.39 eV above the valence-band top and 0.15 eV below the conduction-band bottom. No negative state was found to be stable in the gap (but no starting structure put a second electron into the first one's distortion).", "Counting from the valence-band top, the study from r²SCAN's energies, in the same gap, has (+2/+1) at 1.18 eV; (+1/0) at 5.48 eV. That study's energy at a charge of 0 isn't plain r²SCAN's, whose self-interaction tends to spread a carrier. The trapped electron's energy is taken from its orbital, as calculated in the same structure without that carrier. Not all of that study's levels are settled.", "At a charge of +1, it has 4 O at 1.95 Å and 4 Mg at 2.18 Å. At a charge of +2, with one unpaired electron and 60% of the atoms' spin on one Cu, it has 4 O at 1.79 to 2.00 Å. At a charge of 0, with one unpaired electron and 34% of the atoms' spin on one Cu and four O, it has 4 O at 2.01 Å and 4 Mg at 2.19 Å.", "The defect's own relaxation in HSE06 gained 0.10 eV at +3, 0.02 eV at +2, 0.00 eV at +1, 0.06 eV at 0 and 0.01 eV at −1. With self-interaction taken out, the study in r²SCAN traps an electron 1.06 eV from the conduction-band bottom, at a charge of 0. Methods can differ by half an eV or more on such a carrier, even on one structure.", "At a charge of +2 the defect can capture an electron from the conduction-band bottom, which frees 5.55 eV. The atoms then move, by 3.9 amu^½ Å in mass-weighted distance, and give 1.31 eV to phonons, so the emission peaks at 4.23 eV. Of that relaxation, 0.54 eV is the correction for the cell's size, mostly for the ions' polarisation beyond it. The motion and its forces are only those within the cell. By the forces that set off that motion, the phonons' mean energy is 78 meV, and so the Huang–Rhys factor is 17. That makes the band 0.75 eV wide at half its height in the cold, and 0.79 eV at 300 K. The two states' parabolas cross 3.4 eV up, which is the classical barrier to capture without light. Any error in HSE06's gap passes into these energies. Stiff modes rule the phonons' mean energy, so the Huang–Rhys factor is a lower bound. This isn't the light of a transition within Cu's own d or f shells, which wasn't calculated. This hybrid's light, as it's calculated here, wasn't checked against measurement.", "Where Cu has a partly filled d or f shell, its levels are less sure, since its starting structures and spins come from semilocal functionals, and a hybrid too can misplace such a shell.", "HSE06 often makes so wide a gap too narrow, by a few tenths of an eV or, in the widest, by over 2 eV, so levels may lie further from one edge or both than is given, and one just inside the true gap may be missed."], "on DD-RSH-CAM": ["Our DFT code then relaxed the perfect cell and six of the defect's structures in DD-RSH-CAM, on the same lattice. The perfect cell's atoms hardly moved. The valence-band top is the perfect cell's highest level, moved by DD-RSH-CAM's step from its k-point to the true top, and the gap of 8.5 eV is DD-RSH-CAM's by our DFT code. DD-RSH-CAM's share of exact exchange falls from 100% at short range to 33% at long range, which is the inverse of the crystal's electronic permittivity, and is half way between at 0.3 Å.", "At each structure's end our DFT code searched for a lower electronic state, with the net spin free. The atoms were held in that search, so it can miss a state that is lower only once they have moved. For the states that count it found none more than 0.03 eV lower.", "With r²SCAN, VASP also relaxed the states that are stable or nearly so in a larger supercell, of 160 atoms whose images lie 12.6 Å apart, and corrected them likewise. That changed their energies by −0.14 eV at +2, −0.07 eV at +1 and −0.07 eV at 0. One more state was run in that cell, but at a charge of +3, a carrier that was held in the first cell didn't stay localised there by our test, which can be too strict, so its energy is less sure. DD-RSH-CAM wasn't run in that cell, and its energies at those charges are given the same changes. Any other charge takes the change of the nearest one that was repeated without a trapped carrier. Where its own electron is spread and not trapped, that state takes the change of the one without it.", "As the Fermi level rises through the gap, the defect's charge goes from +2 to +1, then 0, then −1. (+2/+1) lies 3.05 eV above the valence-band top and 5.47 eV below the conduction-band bottom. (+1/0) lies 7.96 eV above the valence-band top and 0.57 eV below the conduction-band bottom. (0/−1) lies 8.33 eV above the valence-band top and 0.20 eV below the conduction-band bottom.", "Counting from the valence-band top, the study from r²SCAN's energies, in HSE06's gap of 6.5 eV, has (+2/+1) at 1.18 eV; (+1/0) at 5.48 eV. That puts (+2/+1) 5.36 eV and (+1/0) 1.06 eV below HSE06's conduction-band bottom. That study's energy at a charge of 0 isn't plain r²SCAN's, whose self-interaction tends to spread a carrier. The trapped electron's energy is taken from its orbital, as calculated in the same structure without that carrier. Not all of that study's levels are settled.", "At a charge of +1, it has 4 O at 1.95 Å and 4 Mg at 2.19 Å. At a charge of +2, with one unpaired electron and 82% of the atoms' spin on one Cu, it has 4 O at 1.79 to 1.98 Å. At a charge of 0, with one unpaired electron and 39% of the atoms' spin on one Cu, four O and one Mg, it has 4 O at 2.01 Å and 4 Mg at 2.20 Å. At a charge of −1, it has 4 O at 2.14 Å and 4 Mg at 2.19 Å.", "The defect's own relaxation in DD-RSH-CAM gained 0.39 eV at +3, 0.07 eV at +2, 0.02 eV at +1, 0.02 eV at 0 and 0.02 eV at −1. With self-interaction taken out, the study in r²SCAN traps an electron 1.06 eV from the conduction-band bottom, at a charge of 0. Methods can differ by half an eV or more on such a carrier, even on one structure.", "At a charge of +2 the defect can capture an electron from the conduction-band bottom, which frees 5.47 eV. The atoms then move, by 4.1 amu^½ Å in mass-weighted distance, and give 1.60 eV to phonons, so the emission peaks at 3.87 eV. Of that relaxation, 0.57 eV is the correction for the cell's size, mostly for the ions' polarisation beyond it. The motion and its forces are only those within the cell. By the forces that set off that motion, the phonons' mean energy is 77 meV, and so the Huang–Rhys factor is 21. That makes the band 0.83 eV wide at half its height in the cold, and 0.87 eV at 300 K. The two states' parabolas cross 2.3 eV up, which is the classical barrier to capture without light. Any error in DD-RSH-CAM's gap passes into these energies. Stiff modes rule the phonons' mean energy, so the Huang–Rhys factor is a lower bound. This isn't the light of a transition within Cu's own d or f shells, which wasn't calculated. This hybrid's light, as it's calculated here, wasn't checked against measurement.", "Where Cu has a partly filled d or f shell, its levels are less sure, since its starting structures and spins come from semilocal functionals, and a hybrid too can misplace such a shell.", "No starting structure put a second electron into the first one's distortion, so a state with two may lie lower than any here, which would deepen its level or add one.", "In our tests on oxides of Zn, Cd or main-group metals, DD-RSH-CAM's gap was usually wider than the measured one, in nine of them by 0.7 eV on average. So this gap may be too wide, and levels may lie nearer one edge or both than is given."]}, "run_times": ["HSE06 single point, with a search for lower states, in our DFT code, 2 runs (78 to 79 atoms): 170 to 209 s each on 8 vCPUs (AMD EPYC, Intel Xeon).", "HSE06 relaxation, with a search for lower states, in our DFT code, 8 runs (78 to 79 atoms): 87 to 1,735 s each on 8 vCPUs (AMD EPYC, Intel Xeon).", "HSE06 band edges of the host in our DFT code (2 atoms): 5 s on 16 vCPUs (AMD EPYC).", "DD-RSH-CAM single point, with a search for lower states, in our DFT code, 2 runs (78 to 79 atoms): 275 to 325 s each on 8 vCPUs (AMD EPYC, Intel Xeon).", "DD-RSH-CAM relaxation, with a search for lower states, in our DFT code, 8 runs (78 to 79 atoms): 150 to 8,181 s each on 8 vCPUs (AMD EPYC, Intel Xeon).", "DD-RSH-CAM band edges of the host in our DFT code (2 atoms): 6 s on 16 vCPUs (AMD EPYC).", "HSE06 single point of a reference in our DFT code (1 atoms): 38 s on 8 vCPUs (AMD EPYC).", "r²SCAN single point, with a search for lower states, in our DFT code, 4 runs (78 to 79 atoms): 38 to 78 s each on 8 vCPUs (AMD EPYC, Intel Xeon).", "r²SCAN single point of a reference in our DFT code (1 atoms): 4 s on 8 vCPUs (AMD EPYC).", "G₀W₀ of the host in our DFT code (2 atoms): 4 s on 32 vCPUs (AMD EPYC).", "G₀W₀ of a doped supercell in our DFT code (79 atoms): 181 s on 16 vCPUs (Intel Xeon)."]}